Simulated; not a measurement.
{"formula": "YAg2Zn2", "space_group": "I4/mmm", "property": "relaxed structure and formation energy", "method": {"name": "r²SCAN", "program": "dft", "known_error": "On alloys and other crystals with few anions or none in our tests, it missed measured formation enthalpies by 0.05 eV per atom and volumes by 1.5% on average. Its competing phases and elements may have used any of our builds. Put on one zero, their energies agreed within 0.13 meV per atom in nine of ten, but about one magnetic run in fifty ended in another state."}, "notes": ["A learned potential took the relaxation's first steps, and DFT finished it. No distortion of lower symmetry was looked for, except any that an order of spins or orbitals brings, so the crystal may be unstable against one.", "The hull is built from a list of measured and predicted phases of these elements, in the same method. Most of those were relaxed by a learned potential and then loosely by DFT, which in a few left the potential's cell as it was.", "In our tests the cohesive energies of 22 transition metals missed by 0.4 eV per atom on average, and a compound carries its elements' errors in proportion.", "The states at the Fermi level are averaged over about 0.1 eV.", "The formation energy is relative to hcp Y (ferromagnetic in r²SCAN, unlike the real metal; the moments lower that metal by about 40 meV per Y atom), fcc Ag and hcp Zn.", "Our list of phases has no other structure of this formula, so none was compared."], "values": {"formation_energy_eV_per_atom": -0.246, "energy_above_hull_meV_per_atom": 72, "cohesive_energy_eV_per_atom": 2.81, "band_gap_eV": 0.0, "states_at_fermi_level_per_eV_per_atom": 0.48, "unenhanced_sommerfeld_coefficient_mJ_per_K2_per_mol_of_atoms": 1.13, "density_g_per_cm3": 7.53, "volume_Å3_per_atom": 19.19, "magnetic_order": "none", "dimensions_of_bonding": 3, "is_polar": false, "nearest_neighbours_Å": {"Zn–Zn": 2.42, "Ag–Zn": 2.63, "Y–Zn": 3.15}, "neighbours": {"Y": "8 Zn at 3.15 Å and 8 Ag at 3.51 Å", "Ag": "4 Zn at 2.63 Å, 4 Ag at 2.90 Å and 4 Y at 3.51 Å [distorted cuboctahedron]", "Zn": "1 Zn at 2.42 Å, 4 Ag at 2.63 Å and 4 Y at 3.15 Å"}, "lowest_mixture_of_other_formulas": [{"formula": "Y2Ag4Zn3", "space_group": "Fmmm", "share_of_atoms": 0.825, "formation_energy_eV_per_atom": -0.333, "structure_is_from": "Alexandria"}, {"formula": "Y2Ag2Zn15", "space_group": "R-3m", "share_of_atoms": 0.158, "formation_energy_eV_per_atom": -0.268, "structure_is_from": "Alexandria"}, {"formula": "Ag", "share_of_atoms": 0.017}], "energy_above_that_mixture_meV_per_atom": 72}, "structure": {"cell": {"a": 4.106, "c": 11.382}, "sites": [["Y", "2a", 0, 0, 0], ["Ag", "4d", 0, 0.5, 0.25], ["Zn", "4e", 0, 0, 0.3937]], "relaxed_in": "r²SCAN", "before_relaxation": {"source": "a calculated one from the Alexandria database", "space_group": "I4/mmm", "cell": {"a": 4.137, "c": 11.545}, "sites": [["Y", "2a", 0, 0, 0], ["Ag", "4d", 0, 0.5, 0.25], ["Zn", "4e", 0, 0, 0.3945]]}}, "notes_on_the_results": {"notes": ["No lower state came from starting with parallel or opposed spins."]}, "run_times": {"relaxation_and_ground_state": ["The learned potential PET-MAD, first guess at the structure, which DFT may not use (5 atoms): 11 s on 4 vCPUs (AMD EPYC).", "r²SCAN single point, 10 runs: from 6 s (5 atoms, 400 k-points, light settings) to 33 s (10 atoms, 200 k-points, spin-polarised, light settings) on 4 vCPUs (Intel Xeon), summing to 2.5 min.", "r²SCAN single point (10 atoms, 288 k-points, spin-polarised, light settings): 21 s on 16 vCPUs (Intel Xeon).", "r²SCAN relaxation (5 atoms, 400 k-points, 4 steps): 11 s on 4 vCPUs (Intel Xeon).", "r²SCAN single point with band energies (5 atoms, 512 k-points, bands at 187 k-points): 20 s on 4 vCPUs (Intel Xeon).", "Together these used 19 vCPU-minutes."]}}